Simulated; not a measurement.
{"material": "A free film of polar orthorhombic (Pca2₁) HfO2 with (001) faces, 6 layers of cations thick, at its crystal's own lattice, with 1 × (NH3 taken up) on each face of the cell", "series": ["A free film of polar orthorhombic (Pca2₁) HfO2 with (001) faces, 6 layers of cations thick, at its crystal's own lattice, with both faces ended alike. What changes is the ending.", "A free film of HfO2 with faces that come from the fluorite cube's {100}, 6 layers of cations thick, at its crystal's own lattice, with 1 × (NH3 taken up) on each face of the cell. What changes is the phase and its face.", "A free film of a compound in the phase polar orthorhombic (Pca2₁) with (001) faces, 6 layers of cations thick, at its crystal's own lattice, with 1 × (NH3 taken up) on each face of the cell. What changes is the compound.", "A free film of polar orthorhombic (Pca2₁) HfO2 with (001) faces, 6 layers of cations thick, at its crystal's own lattice, with n × (NH3 taken up) on each face of the cell. What changes is the number n."], "method": "Plane-wave PAW DFT in VASP 6.6.1, with static nuclei and a 600 eV cutoff, on a neutral periodic film of Hf12O24H6N2 with 14 Å of vacuum and a dipole correction. It was cut from the crystal's r²SCAN+rVV10 structure (indexed on a cell of 5.225, 5.015 and 5.038 Å at 90.0°, 90.0° and 90.0°), with a face of 5.015 × 5.225 Å at 90.0°. Energies are on a 2×2 k-mesh that is shifted off Γ. Levels are on a 2×2 one with Γ, which can miss a band's edge, and so are HSE06's energies, as differences from r²SCAN+rVV10's. One-shot HSE06 is HSE06's energy and levels on r²SCAN+rVV10's orbitals, without self-consistency. There is no vibrational energy, substrate or electrode. The learned potential PET-MAD, with an electrostatic term of ours, relaxed 1005 arrangements of a face on 1 cut of the crystal, with the inside held, and then 58 whole films. It also relaxed 1 start made from the forms that like films take at another thickness or strain, in a smaller cell or in a like compound. This film comes from such a start. With steps from PET-MAD, r²SCAN+rVV10 relaxed 5 structures, and this is the lowest. The others ended +0.60, +0.60, +0.64 and +0.64 eV from it. One that only DFT keeps may have little or no barrier against leaving its phase. No larger cell was searched, and no other phase unless this film or a like one fell into it. Every atom was free, with no symmetry. The other functionals' values are single points on that structure and on its crystal's. By our own marks, a film keeps its phase if at most a twentieth of its middle layers' bonds break, as few are new, and as vectors they lie within 0.35 Å of the crystal's on average. A bond that moves by over 1.2 Å counts as broken.", "known_errors": ["r²SCAN+rVV10's adsorption energies of water, with no vibrations, against 10 heats measured on oxides' powders: 39% off on average (our mark is 25%), and 10 are too large in size; the changes between them are 59% off (mark 50%), and 26 of 33 go the right way. This missed our marks.", "r²SCAN+rVV10's adsorption energies of water and ammonia, with no vibrations, against 6 from thermal desorption off single faces of TiO2 and MgO: 24% off on average (our mark is 25%), and 5 are too large in size; the changes between them are 40% off (mark 50%), and 6 of 6 go the right way. This met our marks.", "r²SCAN+rVV10's surface energies with water, against 7 measured on powders: 62% off on average (our mark is 25%), and 0 are too large in size; the changes between them are 92% off (mark 50%), and 13 of 17 go the right way. This missed our marks.", "The crystals' ionisation energies in HSE06, one-shot or self-consistent, against 9 from photoemission on oxides and GaN: 7% off on average (our mark is 10%), and 3 are too large in size; the changes between them are 71% off (mark 50%), and 24 of 27 go the right way. This missed our marks.", "A search with twice the effort, from another seed, found a lower form, by over 0.02 J/m², in 3 of 34 films with an ending or moved ions that keep their phase. The largest gain was 0.09 J/m², or 8% of their mean surface energy.", "The records give the forms so found, but a film with no such start may have missed as much.", "With hydrogen on the faces, the levels depend on which of several nearly tied arrangements is lowest. In 33 of our first 94 watered films with several forms, those within 0.1 eV of each other differed by over 0.5 eV in the vacuum's step, and by up to 1.9 eV, or 30% of an ionisation energy.", "In PBEsol, Quantum ESPRESSO's energies for each area differ from VASP's by 1.1% on average, in 82 of our bare films.", "On average over the 348 of our bare HfO2 films that had both, one-shot HSE06 differs from self-consistent HSE06 by 0.3% in the energy for each area, +0.05 eV (+0.6%) in the ionisation energy and +0.13 eV (+2.5%) in the gap.", "Another code, our DFT code, with its own PAW files, puts the polar, antipolar and tetragonal crystals' r²SCAN+rVV10 energies over the monoclinic's within 2.1 meV per cation of VASP's, and within 3.5%."], "doubts": ["Some of these results are doubtful; see the notes after them."], "thickness_at_the_crystal's_density_nm": 1.51, "r²SCAN+rVV10_phase": "Of the 42 bonds that its middle has as cut, it has broken 6, and it has made 3 new. As vectors they lie 0.56 Å from the crystal's. The coordination there is 6.7. So it has left its phase, as it was cut. Of the compound's crystals that we calculated, each turned and strained to fit, the nearest to its middle is monoclinic (P2₁/c), with the atoms a root-mean-square 0.05 Å off, and the next is non-polar orthorhombic (Pbcn), at 0.40 Å.", "energies": {"about": "The film's energy over that of its crystal and the gases, for the area of its two faces, so it's their mean. The cell takes up 2 NH3, as free molecules at 0 K.", "excess_energy_J_per_m2": {"r²SCAN+rVV10": 0.983, "r²SCAN": 0.781, "PBEsol": 0.686, "LDA": 0.718, "one-shot HSE06": 0.692, "HSE06": 0.683, "spread_as_percent_of_the_main_value": 31}, "the_compound's_usual_phase": "monoclinic (P2₁/c)", "the_film's_energy_over_that_phase's_crystal_and_the_gases_meV_per_cation": {"r²SCAN+rVV10": 312.8, "r²SCAN": 274.5, "PBEsol": 246.9, "LDA": 244.3, "one-shot HSE06": 260.5, "HSE06": 258.7}, "its_own_crystal's_part_of_that_meV_per_cation": {"r²SCAN+rVV10": 44.8, "r²SCAN": 61.7, "PBEsol": 60.0, "LDA": 48.6, "one-shot HSE06": 71.9, "HSE06": 72.4}, "coverage": "3.82 × (NH3 taken up) per nm²", "energy_of_the_change_from_the_bare_film_eV": {"for": "each (NH3 taken up)", "r²SCAN+rVV10": -1.484, "r²SCAN": -1.29, "PBEsol": -1.328, "LDA": -1.788, "one-shot HSE06": -1.13, "HSE06": -1.133, "methods_agree_on_the_sign": "yes"}}, "r²SCAN+rVV10_stress": {"about": "The film's stress beyond its crystal's, as the mean of its two faces. It's positive where a face would shrink, and x is along the cell's first axis.", "excess_stress_N_per_m": {"xx": -1.95, "yy": 2.09, "xy": 3.2}}, "r²SCAN+rVV10_polarisation": {"the_crystal's_bound_charge_by_formal_charges": "0.91 e on each face of the cell (56 μC/cm²), positive on the bottom"}, "levels_eV": {"the_top's_vacuum_over_the_bottom's": {"r²SCAN+rVV10": 0.97, "r²SCAN": 0.98, "PBEsol": 0.93, "LDA": 0.92, "HSE06": 0.99}, "about_the_edges": "Against the vacuum beside each face. The film's own edges are its last filled and first empty levels, wherever in the film they lie.", "the_film's_own_edges": {"r²SCAN+rVV10": {"top": {"ionisation_energy": 6.01, "electron_affinity": 1.6}, "bottom": {"ionisation_energy": 5.02, "electron_affinity": 0.62}, "gap": 4.41}, "one-shot HSE06": {"top": {"ionisation_energy": 6.76, "electron_affinity": 1.42}, "bottom": {"ionisation_energy": 5.78, "electron_affinity": 0.44}, "gap": 5.34}, "HSE06": {"top": {"ionisation_energy": 6.7, "electron_affinity": 1.59}, "bottom": {"ionisation_energy": 5.72, "electron_affinity": 0.61}, "gap": 5.11}}}, "r²SCAN+rVV10_structure": {"about": "Coordinations are Hoppe's effective ones, with their weighted bond lengths. An anion's charge is Bader's, with its hydrogens'. A face's anions are those down to 1.2 Å under its outer layer of cations.", "space_group_within_0.05_A": "P1", "its_cut_leaves_two_like_faces": false, "the_crystal": {"coordination": 6.8, "bond_A": 2.131, "bader_charge_e": 2.66, "anions": ["4 O on 3 cations at 2.10 Å, -1.32 e", "4 O on 4 cations at 2.17 Å, -1.34 e"]}, "layers_of_cations_from_the_top": {"coordination": [5.9, 6.7, 6.7, 6.7, 6.5, 5.5], "bond_A": [2.098, 2.124, 2.123, 2.121, 2.118, 2.083], "bader_charge_e": [2.6, 2.65, 2.65, 2.65, 2.65, 2.6]}, "spacings_between_them_A": [2.601, 2.62, 2.609, 2.612, 2.613], "their_changes_from_the_crystal's_percent": [3.2, 4.0, 3.6, 3.7, 3.7], "each_face's_anions_and_any_foreign_ones_inside": {"top": ["1 NH2 on 2 cations at 2.24 Å, -0.60 e", "1 O on 2 cations at 1.98 Å, -1.27 e", "1 O on 3 cations at 2.10 Å, -1.31 e", "1 OH on 2 cations at 2.14 Å, -0.67 e"], "bottom": ["1 NH3 on 1 cation at 2.33 Å, +0.06 e", "2 O on 2 cations at 2.05 Å, -1.31 e", "1 O on 3 cations at 2.05 Å, -1.28 e", "1 O on 4 cations at 2.22 Å, -1.36 e"]}, "cell_A": [[5.015, 0.0, 0.0], [0.0, 5.225, 0.0], [0.0, 0.0, 32.1]], "fractional_positions": {"H": "0.7506 0.7951 0.7822; 0.9215 0.4130 0.7656; 0.5332 0.9869 0.7619; 0.3927 0.8579 0.2439; 0.1867 0.6107 0.2371; 0.4932 0.5997 0.2178", "O": "0.7565 0.3422 0.7553; 0.2214 0.2806 0.7375; 0.2239 0.8064 0.6994; 0.6204 0.2490 0.6769; 0.7037 0.7373 0.6696; 0.0839 0.1881 0.6518; 0.1706 0.6744 0.6168; 0.5286 0.2389 0.5964; 0.6299 0.7572 0.5888; 0.9842 0.3313 0.5676; 0.0945 0.8343 0.5364; 0.4466 0.2582 0.5149; 0.5489 0.7407 0.5074; 0.8994 0.1616 0.4857; 0.0164 0.6601 0.4557; 0.3668 0.2387 0.4338; 0.4679 0.7567 0.4254; 0.8208 0.3340 0.4051; 0.9346 0.8363 0.3743; 0.2952 0.2654 0.3536; 0.3880 0.7451 0.3412; 0.7601 0.1842 0.3248; 0.8633 0.6691 0.2884; 0.2950 0.1706 0.2740", "N": "0.6620 0.8419 0.7548; 0.3804 0.6613 0.2420", "Hf": "0.4827 0.5328 0.7182; 0.9353 0.0683 0.7107; 0.4051 0.9550 0.6404; 0.8368 0.4584 0.6265; 0.3226 0.5430 0.5583; 0.7535 0.0411 0.5453; 0.2407 0.9561 0.4770; 0.6728 0.4557 0.4641; 0.1585 0.5423 0.3955; 0.5922 0.0442 0.3829; 0.0702 0.9581 0.3134; 0.5195 0.4509 0.3022"}}, "notes_on_the_results": {"doubts": ["This film has left the phase that it was cut from, so its values are those of the lowest form that was found, and its energy for each area isn't that phase's surface energy. ", "The bare film leaves this phase, so the energy of the change from it includes that, and is only rough. "]}, "run_times": ["a crystal's r²SCAN+rVV10 relaxation in VASP, with steps from PET-MAD, 6 runs (12 atoms): 264 to 519 s each on 8 vCPUs (AMD EPYC).", "a search of the faces with the learned potential PET-MAD, 5 runs (36 to 44 atoms): 370 to 597 s each on 16 vCPUs (AMD EPYC, Intel Xeon).", "a film's r²SCAN+rVV10 relaxation in VASP, with steps from PET-MAD, 16 runs (36 to 44 atoms): 410 to 2,202 s each on 16 vCPUs (AMD EPYC, Intel Xeon).", "relaxations with the learned potential PET-MAD, 3 runs (36 to 44 atoms): 44 to 85 s each on 8 vCPUs (AMD EPYC, Intel Xeon).", "a film's single points in VASP, in r²SCAN+rVV10, r²SCAN, PBEsol and the LDA, with Bader's charges by critic2, 2 runs (36 to 44 atoms): 555 to 592 s each on 16 vCPUs (AMD EPYC, Intel Xeon).", "a film's one-shot HSE06 single point in VASP, after one in r²SCAN+rVV10, 2 runs (36 to 44 atoms): 302 to 355 s each on 16 vCPUs (AMD EPYC).", "a film's HSE06 single point in VASP, after one in r²SCAN+rVV10, 2 runs (36 to 44 atoms): 1,267 to 1,847 s each on 32 vCPUs (AMD EPYC, Intel Xeon).", "a crystal's single points in VASP, in r²SCAN+rVV10, r²SCAN, PBEsol and the LDA, with Bader's charges by critic2, 2 runs (12 atoms): 144 to 257 s each on 8 vCPUs (AMD EPYC).", "a crystal's one-shot HSE06 single point in VASP, after one in r²SCAN+rVV10, 3 runs (12 atoms): 109 to 135 s each on 8 vCPUs (AMD EPYC).", "a crystal's HSE06 single point in VASP, after one in r²SCAN+rVV10 (12 atoms): 427 s on 16 vCPUs (AMD EPYC).", "a crystal's HSE06 single point in VASP, after one in r²SCAN+rVV10, 2 runs (12 atoms): 583 to 599 s each on 32 vCPUs (AMD EPYC).", "a crystal's r²SCAN+rVV10 relaxation in VASP, with steps from PET-MAD, 3 runs (12 to 24 atoms): 415 to 482 s each on 16 vCPUs (AMD EPYC).", "a crystal's single points in VASP, in r²SCAN+rVV10, r²SCAN, PBEsol and the LDA, with Bader's charges by critic2 (12 atoms): 176 s on 16 vCPUs (AMD EPYC).", "a film's relaxation in VASP, with steps from PET-MAD, with no result: 3,354 s on 16 vCPUs (Intel Xeon).", "a molecule's r²SCAN+rVV10 relaxation in VASP, and its single points in the other functionals (4 atoms): 344 s on 16 vCPUs (Intel Xeon)."]}